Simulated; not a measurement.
{"formula": "ScHf4Rh5", "space_group": "P4/mmm", "property": "plasma frequency and Fermi velocity", "method": {"name": "r²SCAN", "program": "The DFT code and BoltzTraP2 26.3.1", "known_error": "In our tests on 28 metals, its plasma frequencies missed the measured ones by 13% in the median and were mostly too high, most of all in the magnets Fe and FeSn, at 1.7 and 2.6 times the measured."}, "notes": ["BoltzTraP2 interpolated the bands from 814 irreducible k-points. The sums over the Fermi surface are at 300 K, without spin–orbit coupling. The plasma frequency is Drude's, unscreened. All electrons are taken to have one mean free path λ, which isn't calculated. Correlations that make electrons heavier are left out."], "values": {"plasma_frequency_eV": 5.79, "rms_fermi_velocity_1e5_m_per_s": 5.13, "resistivity_times_mean_free_path_1e-16_ohm_m2": 8.02, "lowest_plasma_frequency_eV": 5.71, "highest_plasma_frequency_eV": 5.83, "resistivity_times_mean_free_path_along_best_axis_1e-16_ohm_m2": 7.62, "resistivity_times_mean_free_path_along_worst_axis_1e-16_ohm_m2": 8.95}, "structure": {"cell": {"a": 3.232, "c": 16.405}, "sites": [["Sc", "1a", 0, 0, 0], ["Hf", "2g", 0, 0, 0.1987], ["Hf", "2g", 0, 0, 0.4], ["Rh", "1d", 0.5, 0.5, 0.5], ["Rh", "2h", 0.5, 0.5, 0.1025], ["Rh", "2h", 0.5, 0.5, 0.2993]], "relaxed_in": "r²SCAN", "starting_structure": "a calculated one from the Alexandria database"}, "ground_state": {"method": "r²SCAN", "program": "dft", "energy_above_hull_meV_per_atom": 49, "magnetic_order": "none"}, "notes_on_the_results": {"notes": ["The plasma frequency is 5.83 eV in the ab plane and 5.71 along c, with a root mean square of 5.79. On their own k-mesh, these sums have 0.84 states per eV and atom at the Fermi level.", "The resistivity times λ is 7.62 × 10⁻¹⁶ Ω m² in the ab plane and 8.95 along c, with a harmonic mean of 8.02."]}, "run_times": {"this_property": ["r²SCAN single point with band energies (10 atoms, 288 k-points, bands at 56 k-points): 29 s on 4 vCPUs (AMD EPYC).", "r²SCAN single point with band energies, 6 runs (10 atoms, 288 k-points): from 12 s (bands at 132 k-points) to 29 s (bands at 814 k-points) on 16 vCPUs (AMD EPYC), summing to 2.2 min.", "BoltzTraP2, band interpolation and Boltzmann transport, 4 runs (10 atoms): from 7 s (11 bands, 56 irreducible k-points) to 10 s (12 bands, 814 irreducible k-points) on 4 vCPUs (AMD EPYC), summing to 32 s.", "Together these used 39 vCPU-minutes."]}}